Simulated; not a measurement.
{"formula": "CeHgV2O8", "space_group": "I-4m2", "property": "electric field gradients and quadrupole couplings", "method": {"name": "r²SCAN", "program": "dft", "known_error": "These runs use's own PAW data, which differ from the ground state's."}, "notes": ["The gradients are for atoms at rest. Vzz is the tensor's principal value of largest size. A coupling is the size of eQVzz/h, for the isotope's tabulated quadrupole moment Q (Stone, IAEA, INDC(NDS)-0833, 2021). A site's number counts its element's sites in the structure's order.", "Spin–orbit coupling is left out, which can move the gradients at and beside Ce and Hg. In our tests it moved some heavy elements' by next to nothing, and Bi's in Bi₂Se₃ by over half.", "We haven't compared a gradient at Hg with measurement, so the known error doesn't cover it.", "The remaining notes are on the crystal's structure and ground state.", "The gap in r²SCAN is typically 20 to 30% too narrow, by our tests.", "With spin–orbit coupling a gap in r²SCAN is usually too narrow, so it needn't be nearer the real one than the gap without."], "structure": {"cell": {"a": 7.157, "c": 6.439}, "sites": [["Ce", "2a", 0, 0, 0], ["Hg", "2c", 0, 0.5, 0.25], ["V", "2b", 0, 0, 0.5], ["V", "2d", 0, 0.5, 0.75], ["O", "8i", 0.1804, 0, 0.675], ["O", "8i", 0.3078, 0, 0.0926]], "relaxed_in": "r²SCAN", "starting_structure": "a calculated one, made by putting other elements into a structure from the Materials Project or the Crystallography Open Database and relaxing it with the learned potential PET-OMat"}, "values": {"sites": {"Ce": {"Vzz_1e21_V_per_m2": 6.74, "asymmetry": 0.0}, "Hg": {"Vzz_1e21_V_per_m2": 12.5, "asymmetry": 0.0, "Vzz_axis": "along c", "isotope": "201Hg", "quadrupole_coupling_size_MHz": 117, "highest_NQR_line_MHz": 58.3}, "V1": {"Vzz_1e21_V_per_m2": -4.94, "asymmetry": 0.0, "isotope": "51V", "quadrupole_coupling_size_MHz": 6.22, "highest_NQR_line_MHz": 1.33}, "V2": {"Vzz_1e21_V_per_m2": 0.0}, "O1": {"Vzz_1e21_V_per_m2": -3.54, "asymmetry": 0.73, "isotope": "17O", "quadrupole_coupling_size_MHz": 2.19, "highest_NQR_line_MHz": 0.607}, "O2": {"Vzz_1e21_V_per_m2": 2.17, "asymmetry": 0.68, "isotope": "17O", "quadrupole_coupling_size_MHz": 1.34, "highest_NQR_line_MHz": 0.374}}}, "ground_state": {"method": "r²SCAN", "program": "dft", "energy_above_hull_meV_per_atom": 2, "magnetic_order": "none"}, "notes_on_the_results": {"notes": ["At V2, Vzz is under 0.005 in size, and is counted as zero."]}, "run_times": {"this_property": ["r²SCAN single point with electric field gradients (12 atoms, 256 k-points): 24 s on 4 vCPUs (Intel Xeon)."]}}